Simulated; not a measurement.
{"formula": "C9H8AgN5O3S2", "space_group": "P2_1", "property": "refractive index and optical absorption", "method": {"name": "r²SCAN+rVV10 by independent particles, moved to HSE06's gap, without excitons, local fields, phonons or spin–orbit coupling", "program": "dft", "known_error": "In our tests on 54 crystals with direct gaps over 1.2 eV, it missed the refractive index measured below the gap by 3% on average, while Abbe numbers were about a quarter too high, and absorption near the edge was often only half the measured."}, "notes": ["Local fields would lower the index and the absorption most for light polarised perpendicular to its chains.", "The onsets share the error of HSE06's gap. In our tests on 80 compounds of Cu or Ag, HSE06 missed the measured gap by 0.35 eV on average, and was usually too narrow.", "The remaining notes are on the crystal's structure and ground state.", "r²SCAN+rVV10 puts Cu's and Ag's filled d levels too high, so such a compound's gap is typically 0.6 to 1.1 eV too narrow, and can close."], "structure": {"cell": {"a": 7.182, "b": 8.708, "c": 9.999, "beta": 106.31}, "sites": [["Ag", "2a", 0.1482, 0.0006, 0.0346], ["C", "2a", 0.0482, 0.2157, 0.7665], ["C", "2a", 0.0936, 0.4814, 0.2893], ["C", "2a", 0.1073, 0.6704, 0.4605], ["C", "2a", 0.1572, 0.524, 0.428], ["C", "2a", 0.2149, 0.5013, 0.8098], ["C", "2a", 0.3276, 0.6655, 0.0503], ["C", "2a", 0.4345, 0.772, 0.2657], ["C", "2a", 0.4544, 0.0295, 0.7851], ["C", "2a", 0.4527, 0.1431, 0.6875], ["O", "2a", 0.2268, 0.1047, 0.3449], ["O", "2a", 0.3918, 0.1523, 0.1968], ["O", "2a", 0.4709, 0.2634, 0.3992], ["N", "2a", -0.0062, 0.2668, 0.6365], ["N", "2a", 0.0118, 0.075, 0.8091], ["N", "2a", 0.3248, 0.7855, 0.1336], ["N", "2a", 0.3636, 0.1735, 0.3151], ["N", "2a", 0.4356, 0.5402, 0.0832], ["H", "2a", 0.1247, 0.3693, 0.2544], ["H", "2a", 0.1507, 0.7138, 0.5665], ["H", "2a", 0.1113, 0.4929, 0.7067], ["H", "2a", 0.2412, 0.4453, 0.5052], ["H", "2a", 0.3638, 0.5117, 0.8048], ["H", "2a", 0.3696, 0.9251, 0.7583], ["H", "2a", 0.3684, 0.1322, 0.5797], ["H", "2a", 0.4267, 0.8664, 0.3349], ["S", "2a", 0.1545, 0.6738, 0.8869], ["S", "2a", 0.1882, 0.3287, 0.9037]], "relaxed_in": "r²SCAN+rVV10", "starting_structure": "a measured one from the Crystallography Open Database"}, "values": {"refractive_index_at_long_wavelengths": 1.87, "electronic_permittivity": 3.52, "refractive_index_at_589_nm": 1.93, "refractive_index_at_589_nm_by_polarisation": {"at 16° from a": 1.74, "along b": 1.97, "at 32° from c": 2.06}, "birefringence_at_long_wavelengths": 0.282, "birefringence_at_589_nm": 0.316, "abbe_number": 23, "onset_of_direct_absorption_at_1_per_μm_eV": 4.01, "onset_above_band_gap_eV": 0.09, "onset_of_direct_absorption_at_10_per_μm_eV": 4.45, "direct_absorption_at_589_nm_per_μm": 0, "efficiency_of_an_ideal_solar_cell_0.5_μm_thick_by_direct_absorption_percent": 0.0}, "ground_state": {"method": "r²SCAN+rVV10", "program": "dft", "energy_above_hull_meV_per_atom": 398, "magnetic_order": "none"}, "notes_on_the_results": {"notes": ["Every transition is moved up by 1.11 eV, which makes the least direct gap 3.96 eV, as in HSE06. The band gap in HSE06 is 3.92 eV, and without phonons nothing is absorbed between the two.", "The transition across r²SCAN+rVV10's least direct gap, at Γ, is weak: its Kane energy 2|p|²/m is 0.02 eV, as a mean over polarisations. The first transition at that point whose mean Kane energy is 1 eV or more lies 2.71 eV higher.", "Some polarisation reaches 1 per μm at 3.99 eV, and at 4.07 eV all of them do, a spread of 0.08 eV. The first polarisation lies at 37° from c and the last at 35° from a, 76° apart.", "Up to 11 eV, the mean ε₂, smoothed by 0.1 eV, has peaks of 3.3 at 5.1 eV, 3.1 at 5.8 eV, 4.2 at 6.8 eV and 3.3 at 7.6 eV.", "The remaining notes are on the crystal's structure and ground state.", "Its volume ends 6% smaller than in the measured structure from which it began. The calculation leaves out thermal and zero-point expansion."]}, "run_times": {"this_property": ["HSE06 single point with band energies (56 atoms, 20 k-points, bands at 7 k-points): 50 s on 32 vCPUs (AMD EPYC).", "r²SCAN+rVV10 single point with independent-particle optics (56 atoms, 30 k-points, 259 bands, k·p interpolation between the k-points): 71 s on 16 vCPUs (AMD EPYC).", "r²SCAN+rVV10 single point with independent-particle optics (56 atoms, 30 k-points, 1 k-point for the optics, 80 empty bands): 48 s on 16 vCPUs (AMD EPYC).", "Together these used 58 vCPU-minutes."]}}